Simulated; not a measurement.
{"material": "amorphous SiO₂/largely crystalline HfO₂ with an oxide layer of 50% Mg and 50% V, at 3.6×10¹⁴ cations/cm²", "family": "thinner and thicker dipole layers between amorphous silica and largely crystalline hafnia", "design": {"dopant": "V", "codopant": "Mg", "share": 50, "cations": 4}, "added_cations_1e14_per_cm2": {"Mg": 1.81, "V": 1.81}, "method": "Learned potentials made this structure. NEP89 quenched the two films, and PET-MAD relaxed them, and then, with every mass set to 25 u, melted the middle of the stack at 5000 K, held it at 3200 K for 4.5 ps, cooled it to 1400 K in 9 ps and then to 100 K, and relaxed it. r²SCAN at 500 eV (PAW, Γ point, dipole correction) then relaxed it for up to 12 steps, towards 0.12 eV/Å. Atoms tagged 0 stayed where the potentials put them, and those tagged 2 moved as one body. The undoped stacks' and crystalline oxides' values were calculated beforehand in the DFT code, with the same PAW files. A threshold shift is the vacuum step of a blank, which is the same stack with a layer of HfO₂, less this stack's. The blank's layer has as many cations as this one. What HSE06 adds to the blank is taken from a blank with eight. No cell was tested for whether bonds still join the silica to the hafnia.", "check_against_measurements": "At this dose the method failed its check. With La, Al and Y, mean shifts from the blank were 0.165 V off, where predicting no shift gives 0.166, though the three came out in the measured order. From the stack with no layer, which wasn't the check's zero, they were 0.05 V off. The measured values were interpolated or scaled from other doses, and the other elements and quantities are unchecked at this one. Measured with Mg alone, in other stacks: −0.2 V (Ritzenthaler et al., ICICDT 2015) and −0.5 V (Sato et al., VLSI Symposium 2008), both at unknown doses. No measured shift was compared for V.", "limits": "There is no silicon channel, gate metal or fixed charge, and the layer was put at the interface by hand. The potentials have no explicit long-range electrostatics. PET-MAD's energies favour large dipoles more than r²SCAN's do, so it probably exaggerates differences between layers. The slab's free faces can set its gap. The melt's height is fixed by an assumed volume for each oxide, which the added thickness mostly repeats.", "note": "This is one small glass. Its step scatters from glass to glass by 0.6 to 1.2 V, depending on the layer, so only the mean of many is a prediction. A state's shares are as the DFT code divides it among the atoms, and another division would give other shares.", "zero_of_the_shifts": "The blank only adds HfO₂ to HfO₂, which should shift nothing, yet its vacuum step lies 0.21 ± 0.05 V from that of the stack with no layer, for an unknown cause. So the zero of these shifts is unsure by about that much, and those from the blank were mostly more negative than the measured ones. This layer's mean shift is negative from the blank and positive from the stack with no layer, so the calculation doesn't show which way it moves a threshold.", "threshold_shift_of_all_cells_V": {"mean": -0.188, "standard_error": 0.069, "cells": 125, "mean_from_the_stack_with_no_layer": 0.022}, "r2SCAN": {"vacuum_step_hafnia_less_silica_eV": -0.394, "slab_gap_eV": 3.045, "highest_filled_state_shares": {"O": 0.96, "Si": 0.0, "Hf": 0.04, "V": 0.0, "Mg": 0.0}, "lowest_empty_state_shares": {"O": 0.28, "Si": 0.02, "Hf": 0.01, "V": 0.69, "Mg": 0.0}, "threshold_shift_V": -0.292, "largest_force_left_eV_per_angstrom": 0.112, "dopants": {"Mg": {"effective_coordination_number": 3.41, "oxygen_bond_angstrom": 1.963, "share_of_its_oxygens_on_Si": 0.57, "share_of_its_oxygens_on_Hf": 0.43}, "V": {"effective_coordination_number": 3.57, "oxygen_bond_angstrom": 1.694, "share_of_its_oxygens_on_Si": 0.38, "share_of_its_oxygens_on_Hf": 0.38}}, "Si_O_Si_bridges": 44, "oxygens_on_one_Si": 8, "O_O_bonds": 0}, "structure_from_the_learned_potentials": {"cell_angstrom": [10.5, 10.5, 28.0], "elements": "O O O Si O Si Si Si O O O O O O Si O Si Si O O O O O O Si O Si O O Si Si Si O Si O O O Si Si O O O O O O O O Si O O O Si O Si O O O O O O Si O Si O Si O Si O Si O Si O O O O O O O Hf O O O O O O Hf Hf Hf O Hf O Hf O O Hf O O O O O O O O O O Hf O O Hf O O O O Hf O Hf Hf O O O O Hf O Hf O O Hf O O O Hf Hf O O Hf Hf Hf Hf O Hf Hf O O Hf V O O Mg O O O V Mg O O", "tags": "10100011111111100111100011000101010111110011101110101110000000100111000011211211212212221111122212121121122211221111222221211221111121222221222111111111111", "positions_angstrom": [[5.906, 7.699, 11.548], [4.009, 0.845, 5.902], [1.42, 4.91, 10.434], [4.506, 9.771, 6.017], [3.148, 3.468, 6.369], [2.521, 4.906, 6.966], [2.95, 4.982, 9.9], [9.044, 2.986, 9.39], [5.213, 10.294, 12.462], [1.693, 7.93, 9.637], [0.44, 3.392, 12.739], [0.458, 9.032, 13.908], [3.496, 6.302, 10.665], [9.036, 7.369, 12.863], [4.373, 2.245, 14.891], [4.399, 2.02, 8.262], [7.486, 9.611, 6.208], [4.225, 2.179, 9.907], [3.85, 1.978, 13.367], [3.512, 1.06, 10.871], [8.324, 9.742, 13.896], [7.993, 0.663, 6.067], [10.472, 0.589, 6.451], [8.596, 8.468, 5.794], [5.258, 9.163, 11.275], [7.873, 6.651, 10.398], [9.773, 7.464, 6.35], [3.448, 8.718, 5.306], [9.188, 4.302, 8.479], [3.744, 0.638, 12.446], [3.411, 1.947, 6.964], [9.178, 6.908, 11.294], [0.634, 7.739, 5.46], [0.287, 4.123, 11.293], [2.069, 1.305, 7.623], [2.635, 10.173, 13.094], [2.909, 8.125, 14.862], [9.392, 8.608, 13.988], [2.674, 7.684, 10.906], [7.911, 3.36, 10.46], [2.666, 6.396, 6.258], [0.243, 10.16, 8.847], [9.886, 8.155, 10.543], [3.475, 3.538, 10.316], [9.785, 5.411, 11.563], [9.349, 5.873, 6.277], [5.949, 9.824, 9.959], [2.039, 8.742, 13.649], [3.727, 8.893, 10.856], [8.902, 1.745, 8.345], [5.692, 2.391, 10.528], [9.834, 4.478, 6.991], [5.864, 5.117, 10.195], [6.435, 3.764, 10.923], [10.356, 2.888, 10.316], [1.863, 9.152, 7.146], [10.144, 7.732, 7.927], [6.03, 9.548, 5.435], [9.42, 3.087, 6.185], [0.948, 4.583, 7.14], [9.185, 1.55, 6.745], [3.348, 5.159, 8.323], [6.265, 6.689, 10.287], [7.209, 9.273, 7.771], [2.166, 7.961, 6.032], [7.312, 5.352, 14.76], [0.24, 8.53, 9.215], [5.505, 1.094, 15.152], [1.078, 0.036, 7.507], [4.611, 9.432, 7.615], [5.838, 8.989, 8.569], [5.655, 7.423, 8.958], [0.569, 0.785, 19.046], [9.838, 4.22, 15.13], [1.684, 4.315, 22.642], [6.299, 4.109, 12.491], [8.585, 9.674, 16.993], [4.123, 0.806, 22.692], [9.774, 0.817, 17.381], [8.227, 4.548, 18.328], [1.719, 2.569, 20.685], [8.298, 2.308, 13.655], [1.683, 0.815, 22.638], [6.936, 7.81, 22.643], [0.598, 9.628, 17.073], [5.561, 4.309, 21.169], [0.313, 4.312, 21.166], [8.229, 6.058, 22.266], [0.553, 4.303, 19.018], [7.215, 2.578, 18.538], [5.679, 2.616, 17.303], [1.839, 6.034, 18.433], [5.728, 9.342, 16.984], [4.126, 4.308, 22.693], [5.56, 0.808, 21.17], [9.374, 0.811, 22.694], [3.092, 5.898, 16.75], [1.721, 9.56, 20.684], [8.587, 2.47, 16.991], [9.377, 4.31, 22.692], [0.229, 6.055, 17.122], [5.598, 6.162, 17.008], [9.692, 2.563, 20.876], [3.268, 9.706, 16.887], [4.863, 3.836, 15.035], [8.227, 9.558, 22.268], [9.697, 9.563, 20.879], [4.444, 2.558, 20.879], [7.116, 9.486, 18.486], [3.076, 4.174, 18.551], [6.971, 6.061, 20.683], [9.695, 6.061, 20.873], [3.418, 2.158, 16.203], [4.564, 4.403, 17.206], [5.877, 7.85, 19.136], [9.882, 4.131, 17.233], [8.226, 2.56, 22.269], [4.446, 9.557, 20.876], [6.972, 9.555, 20.686], [6.936, 4.312, 22.639], [1.685, 7.809, 22.636], [4.678, 0.648, 17.218], [1.722, 6.057, 20.68], [9.867, 8.01, 17.224], [0.599, 7.832, 18.986], [4.446, 6.058, 20.876], [0.31, 0.814, 21.169], [5.836, 0.678, 18.95], [3.045, 7.761, 18.39], [5.745, 4.41, 19.025], [2.007, 9.586, 18.515], [1.952, 2.501, 18.64], [9.377, 7.808, 22.689], [10.367, 1.471, 14.992], [0.313, 7.809, 21.164], [5.564, 7.807, 21.169], [2.977, 6.057, 22.265], [2.976, 2.56, 22.268], [4.126, 7.807, 22.693], [6.88, 6.152, 18.6], [2.977, 9.557, 22.267], [6.969, 2.558, 20.686], [6.933, 0.809, 22.639], [4.016, 7.807, 16.566], [5.892, 4.983, 13.997], [1.987, 7.699, 12.363], [0.638, 2.53, 17.172], [7.145, 0.684, 14.11], [8.298, 7.596, 18.382], [3.152, 0.901, 18.678], [8.326, 0.818, 18.837], [9.853, 2.73, 14.094], [9.102, 5.867, 14.326], [5.04, 6.328, 13.871], [9.36, 7.572, 15.28]]}, "structure_after_r2SCAN": {"cell_angstrom": [10.5, 10.5, 28.0], "elements": "O O O Si O Si Si Si O O O O O O Si O Si Si O O O O O O Si O Si O O Si Si Si O Si O O O Si Si O O O O O O O O Si O O O Si O Si O O O O O O Si O Si O Si O Si O Si O Si O O O O O O O Hf O O O O O O Hf Hf Hf O Hf O Hf O O Hf O O O O O O O O O O Hf O O Hf O O O O Hf O Hf Hf O O O O Hf O Hf O O Hf O O O Hf Hf O O Hf Hf Hf Hf O Hf Hf O O Hf V O O Mg O O O V Mg O O", "tags": "10100011111111100111100011000101010111110011101110101110000000100111000011211211212212221111122212121121122211221111222221211221111121222221222111111111111", "positions_angstrom": [[5.982, 7.702, 11.519], [4.009, 0.845, 5.902], [1.435, 4.918, 10.391], [4.506, 9.771, 6.017], [3.148, 3.468, 6.369], [2.521, 4.906, 6.966], [2.973, 4.974, 9.898], [9.059, 2.981, 9.383], [5.193, 10.303, 12.433], [1.741, 7.923, 9.564], [0.462, 3.382, 12.669], [0.379, 9.076, 13.739], [3.522, 6.287, 10.66], [8.977, 7.371, 12.75], [4.303, 2.338, 14.73], [4.399, 2.02, 8.262], [7.486, 9.611, 6.208], [4.242, 2.178, 9.89], [3.79, 2.028, 13.212], [3.518, 1.025, 10.781], [8.241, 9.785, 13.644], [7.993, 0.663, 6.067], [10.472, 0.589, 6.451], [8.596, 8.468, 5.794], [5.29, 9.151, 11.265], [7.915, 6.661, 10.276], [9.773, 7.464, 6.35], [3.448, 8.718, 5.306], [9.188, 4.302, 8.479], [3.718, 0.642, 12.364], [3.411, 1.947, 6.964], [9.197, 6.894, 11.206], [0.634, 7.739, 5.46], [0.305, 4.123, 11.237], [2.069, 1.305, 7.623], [2.585, 10.197, 12.978], [2.831, 8.175, 14.738], [9.312, 8.661, 13.819], [2.698, 7.673, 10.854], [7.945, 3.345, 10.47], [2.666, 6.396, 6.258], [0.243, 10.16, 8.847], [9.939, 8.149, 10.518], [3.497, 3.535, 10.32], [9.789, 5.398, 11.49], [9.349, 5.873, 6.277], [5.966, 9.829, 9.95], [1.964, 8.778, 13.532], [3.771, 8.86, 10.826], [8.902, 1.745, 8.345], [5.714, 2.387, 10.488], [9.834, 4.478, 6.991], [5.914, 5.113, 10.153], [6.457, 3.757, 10.891], [10.4, 2.883, 10.255], [1.863, 9.152, 7.146], [10.144, 7.732, 7.927], [6.03, 9.548, 5.435], [9.42, 3.087, 6.185], [0.948, 4.583, 7.14], [9.185, 1.55, 6.745], [3.348, 5.159, 8.323], [6.306, 6.685, 10.254], [7.209, 9.273, 7.771], [2.166, 7.961, 6.032], [7.235, 5.45, 14.655], [0.277, 8.529, 9.194], [5.466, 1.22, 14.983], [1.078, 0.036, 7.507], [4.611, 9.432, 7.615], [5.838, 8.989, 8.569], [5.655, 7.423, 8.958], [0.503, 0.902, 18.832], [9.748, 4.265, 14.953], [1.615, 4.431, 22.426], [6.268, 4.103, 12.449], [8.518, 9.789, 16.787], [4.054, 0.922, 22.476], [9.701, 0.931, 17.173], [8.131, 4.657, 18.134], [1.65, 2.684, 20.469], [8.26, 2.34, 13.444], [1.614, 0.93, 22.422], [6.867, 7.925, 22.427], [0.532, 9.74, 16.867], [5.492, 4.425, 20.953], [0.244, 4.427, 20.95], [8.16, 6.174, 22.05], [0.466, 4.408, 18.812], [7.133, 2.686, 18.329], [5.575, 2.735, 17.122], [1.746, 6.138, 18.23], [5.684, 9.473, 16.771], [4.057, 4.424, 22.477], [5.492, 0.923, 20.954], [9.305, 0.926, 22.478], [3.01, 6.012, 16.578], [1.652, 9.675, 20.468], [8.49, 2.582, 16.784], [9.308, 4.426, 22.476], [0.137, 6.156, 16.912], [5.519, 6.277, 16.79], [9.623, 2.678, 20.66], [3.212, 9.8, 16.714], [4.747, 3.937, 14.879], [8.158, 9.673, 22.052], [9.628, 9.679, 20.663], [4.375, 2.673, 20.663], [7.055, 9.601, 18.277], [2.983, 4.28, 18.354], [6.902, 6.176, 20.467], [9.626, 6.176, 20.657], [3.318, 2.209, 16.007], [4.476, 4.527, 17.042], [5.784, 7.966, 18.906], [9.794, 4.238, 17.06], [8.157, 2.675, 22.053], [4.377, 9.672, 20.66], [6.903, 9.67, 20.47], [6.866, 4.428, 22.423], [1.616, 7.924, 22.42], [4.606, 0.75, 17.034], [1.653, 6.172, 20.464], [9.798, 8.128, 17.05], [0.516, 7.942, 18.779], [4.377, 6.173, 20.66], [0.241, 0.929, 20.953], [5.772, 0.796, 18.742], [2.957, 7.866, 18.224], [5.65, 4.548, 18.813], [1.933, 9.705, 18.315], [1.874, 2.601, 18.429], [9.308, 7.924, 22.473], [10.26, 1.482, 14.865], [0.244, 7.925, 20.948], [5.495, 7.923, 20.953], [2.908, 6.173, 22.049], [2.907, 2.675, 22.052], [4.057, 7.923, 22.477], [6.803, 6.275, 18.395], [2.908, 9.672, 22.051], [6.9, 2.674, 20.47], [6.864, 0.924, 22.423], [3.964, 7.903, 16.437], [5.823, 5.061, 13.884], [1.942, 7.712, 12.269], [0.55, 2.65, 16.965], [7.074, 0.734, 13.92], [8.217, 7.712, 18.179], [3.082, 1.013, 18.485], [8.257, 0.936, 18.632], [9.793, 2.752, 13.955], [9.033, 5.935, 14.228], [4.971, 6.386, 13.654], [9.258, 7.666, 15.13]]}, "run_times": ["melt and quench of 2 cells with the learned potential PET-MAD, 64 runs (155 atoms): 1,816 to 5,618 s each on 4 vCPUs (AMD EPYC, Intel Xeon).", "r²SCAN relaxation, 128 runs (155 atoms): 90 to 798 s each on 16 vCPUs (AMD EPYC, Intel Xeon).", "HSE06 single point, 4 runs (155 atoms): 434 to 780 s each on 16 vCPUs (AMD EPYC)."]}